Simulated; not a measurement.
{"fragment": "Ni(CH2CHCH2)Cp", "formula": "NiC8H10", "covered_by": "H*, 6 in the cell, or 5.2 a nm²", "abbreviations": {"Cp": "cyclopentadienyl, C5H5"}, "face": "NiSi₂(111)", "about": "Part of a network of reactions for the thermal atomic layer deposition of NiSi2 on itself. The slab was cut from the crystal at rev-vdW-DF2's lattice (a = 5.437 Å), and is 10.9 Å thick, with its lowest 50% of atoms held and Si outermost. In rev-vdW-DF2 it had the lowest surface energy of 18 endings of 9 low-index faces that aren't polar, each in its smallest cell, at chemical potentials midway between those of the film's equilibria with its two neighbouring solids. In rev-vdW-DF2's tests of this slab with Cl, CO and an adatom, a finer k-mesh than the energies' moved an energy of adsorption by up to 0.02 eV (2.5%), a wider cell (where the site was the same) by 0.009 eV (1.1%), and more held layers by 0.01 eV (1.2%), where the percentages are of those energies' mean size.", "method": "Plane-wave PAW DFT in our DFT code. rev-vdW-DF2 made the structures and vibrations, from starts that learned potentials proposed, and r²SCAN+rVV10, optB88-vdW and RPBE are single points on those structures. optB88-vdW is close kin to rev-vdW-DF2, so their agreement shows little. RPBE has no dispersion, so it binds large fragments too weakly, to the slab and to each other. A star marks what is adsorbed. Energies are electronic, with no zero-point energy unless they say so. PET-MAD ran with D3 dispersion. The slab is Ni36Si72, with its lowest 54 atoms held, in a cell of 1.15 nm² by 30 Å, with a dipole correction. Its k-mesh is 2×2 shifted for structures and 3×3 shifted for energies, which are extrapolated from a Gaussian smearing of 0.2 eV. Each energy had a search for lower electronic states. rev-vdW-DF2's also tested for a magnet, and the other methods have spin only where it found one. In a bond or a structure the slab's atoms are marked (s) and the layer's (l), and z is from the slab's highest atom under the layer alone. Atoms count as bonded within 1.22 times the sum of their covalent radii plus 0.1 Å, and hollows of different stacking aren't told apart. Wavenumbers are with the slab held still, so by the reduced mass the stretch of a bond to one of its atoms is too low, by up to about half where that atom is much the lighter. The layer is held still too, so the stretch of a heavy atom's bond to one of its light atoms can be several times too low. The layer's copies are spectators, and whatever the equation names is added to them. Every structure has that same count, which stay whole on the slab but are arranged anew, and its energy is taken against the layer alone, as its own search arranged it, which needn't be the lowest way. What is added can squeeze the spectators into the rest of a small cell, which can cost more than on a wide face at this coverage. Only a metal atom that is added, bare or in a complex, may bond to spectators, and not if one of its ligands is their like. Any other bond to one counts as another species, and so as another step. Whether such a layer would form, or last at a process's temperature, isn't tested here.", "the_layer_alone_in_rev-vdW-DF2": {"copies_by_their_bonds": {"H to 1 Si": 6}}, "known_errors": ["Against 9 binding energies of H, O and small molecules on Ru, Rh and Ir, derived from measurements, the mean absolute error was 0.33 eV (29% of the mean size) in rev-vdW-DF2, 0.49 (43%) in r²SCAN+rVV10, 0.33 (29%) in optB88-vdW and 0.29 (25%) in RPBE. In rev-vdW-DF2, all of them were too strong. RPBE's error is mostly that of NH₃ and two alkanes, which it binds too weakly or not at all. In rev-vdW-DF2, 7 differences between them of over 0.2 eV (0.61 on average) were 25% off, and 100% had the right sign. So rev-vdW-DF2 missed our pass mark (0.2 eV and 25%, with differences under 50% off and 85% right in sign). Trends between faces are barely tested. No measured case had a halogen, a precursor or a large ligand, or was on Mo or a compound.", "In all 26 whole reactions that were checked against tabulated enthalpies (of metal halides, carbonyls and RuO₄), all four methods put the way from the gaseous precursor to the film too far uphill, by a mean 1.6 to 1.9 eV a molecule (47% to 57% of the mean size). Their spread doesn't show this error, and how it's shared among the steps is unknown.", "That check is of clean faces. Among spectators only two values were checked, water's binding among O on Ru and CO's barrier to burning among O on Rh (with 0.44 of a layer, against the measured 0.5), and the mean absolute error was 0.18 eV (20% of the mean size) in rev-vdW-DF2, 0.33 (37%) in r²SCAN+rVV10, 0.18 (21%) in optB88-vdW and 0.27 (30%) in RPBE. These are too few for a pass.", "A lower arrangement may exist. A fragment that is no step's reactant has seldom had such a start.", "Of 161 random states and tops on covered faces, a search twice as long from another seed found one lower by over 0.1 eV for 29 (18%), by 1.12 eV at most, and only a higher one for 25. It found one for 1 of the 2 that had none.", "In 14 random cases with no spin in the narrower cells, VASP's r²SCAN+rVV10 gave the saddles' heights over their two ends within 0.008 eV of this program's on average (1.0% of their mean size), and 0.04 eV at worst."], "search": "The learned potential PET-MAD relaxed 56 starts, and then 32 changes to the lowest. The starts brought the free molecule down onto the layer or into a hole in it, or took its poses from the clean face, so a lower form may lie behind a barrier. Another learned potential relaxed the lowest again. DFT relaxed 5 of the proposed structures.", "reaction": "Ni(CH2CHCH2)Cp(g) → Ni(CH2CHCH2)(Cp)*", "its_energy_eV": {"covered": {"rev-vdW-DF2": -1.55, "r²SCAN+rVV10": -1.76, "optB88-vdW": -1.67, "RPBE": -0.17, "range": "1.59 eV, 123% of their mean size (0.21 eV without RPBE)", "signs": "agree"}, "clean": {"rev-vdW-DF2": -1.72, "r²SCAN+rVV10": -1.94, "optB88-vdW": -1.84, "RPBE": -0.45}}, "rise_from_the_clean_face_eV": {"rev-vdW-DF2": 0.17, "r²SCAN+rVV10": 0.18, "optB88-vdW": 0.17, "RPBE": 0.28, "range": "0.11 eV, 55% of their mean size (0.01 eV without RPBE)", "signs": "agree"}, "entrance": "PET-MAD pressed the molecule through the layer onto the slab and lifted it off in several ways, and DFT relaxed only the highest point of the lowest one or two, with the height of its centre held and springs that keep its bonds from stretching far, which can raise it. A point whose layer then moved by over 0.8 Å is passed over, so the easiest way in may be lower. It lay 3.4 Å from the slab, and at -0.36 eV against the free molecule in rev-vdW-DF2. So no clear barrier over the gas was seen, but the potential may hide one further in.", "in_rev-vdW-DF2": {"bonded": "Ni to 1 Si; C to 1 Si", "bonded_on_the_clean_face": "Ni to 1 Si; C to 1 Si", "bonds_to_the_slab_Å": {"Ni1–Si(s)": [2.31], "C7–Si(s)": [1.91]}, "own_bonds_Å": {"Ni1–C2": 1.99, "Ni1–C5": 2.1, "C2–C5": 1.4, "C5–C7": 1.51, "Ni1–C10": 2.18, "Ni1–C12": 2.12, "C10–C12": 1.41, "Ni1–C14": 2.06, "C12–C14": 1.44, "Ni1–C16": 2.17, "C14–C16": 1.43, "Ni1–C18": 2.21, "C10–C18": 1.44, "C16–C18": 1.41}, "bader_charge_e": -0.57, "bader_charges_e": {"Ni1": 0.36, "C2": -0.13, "C5": -0.08, "C7": -0.62, "C10": -0.09, "C12": -0.11, "C14": -0.13, "C16": -0.09, "C18": -0.09}, "work_function_eV": {"the_layer_alone": 4.86, "with_it": 4.06}, "to_the_nearest_spectators_Å": ["H13–H(l) 2.22", "H15–H(l) 2.28", "H13–H(l) 2.45"], "structure_Å": "Ni1 0.00 0.00 2.41; C2 -0.72 1.85 2.58; H3 -1.40 1.81 3.43; H4 -1.17 2.23 1.66; C5 0.66 1.97 2.76; H6 1.02 1.90 3.80; C7 1.63 2.71 1.88; H8 1.72 3.74 2.28; H9 2.64 2.27 1.98; C10 1.10 -0.78 4.13; H11 1.97 -0.31 4.57; C12 1.11 -1.69 3.05; H13 1.98 -2.07 2.53; C14 -0.27 -2.02 2.76; H15 -0.60 -2.73 2.01; C16 -1.11 -1.35 3.71; H17 -2.19 -1.41 3.75; C18 -0.27 -0.57 4.54; H19 -0.59 0.10 5.32; Si(s) -0.50 -0.34 0.18; Si(s) 1.37 2.89 0.00; H(l) 1.38 -3.91 1.45; H(l) -2.55 -3.79 1.47; H(l) 3.38 -0.37 1.48"}, "run_times": ["a search for a fragment's layers with the learned potential PET-MAD (135 atoms): 2,853 s on 16 vCPUs (AMD EPYC).", "anneals by molecular dynamics, and relaxations with a learned potential, and not DFT (114 atoms): 107 s on one shared H100.", "relaxations with a learned potential, and not DFT, 2 runs (114 to 133 atoms): 1 s each on one shared H100.", "rev-vdW-DF2 relaxation of a slab in our DFT code, 10 runs (114 to 133 atoms): 42 to 648 s each on 16 vCPUs (AMD EPYC, Intel Xeon).", "rev-vdW-DF2 single point on a slab in our DFT code, with a search for lower electronic states, 7 runs (114 to 133 atoms): 45 to 1,073 s each on 16 vCPUs (AMD EPYC, Intel Xeon).", "a search for a fragment's poses with the learned potential PET-MAD (127 atoms): 819 s on 16 vCPUs (AMD EPYC).", "a search for a fragment's poses among spectators with the learned potential PET-MAD (133 atoms): 1,194 s on 16 vCPUs (AMD EPYC).", "r²SCAN+rVV10 single point on a slab in our DFT code, with a search for lower electronic states, 4 runs (114 to 133 atoms): 347 to 506 s each on 16 vCPUs (Intel Xeon).", "optB88-vdW single point on a slab in our DFT code, with a search for lower electronic states, 4 runs (114 to 133 atoms): 50 to 193 s each on 16 vCPUs (AMD EPYC, Intel Xeon).", "RPBE single point on a slab in our DFT code, with a search for lower electronic states, 4 runs (114 to 133 atoms): 103 to 145 s each on 16 vCPUs (Intel Xeon).", "rev-vdW-DF2 force constants of an adsorbate by finite differences in our DFT code, 4 runs (133 atoms): 460 to 1,936 s each on 16 vCPUs (AMD EPYC, Intel Xeon).", "rev-vdW-DF2 relaxation with a molecule's height held in our DFT code, with the learned potential PET-MAD choosing the steps, 2 runs (133 atoms): 440 to 601 s each on 16 vCPUs (Intel Xeon)."]}